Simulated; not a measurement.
{"formula": "Rb3Ce2PuSe6", "space_group": "C2/m", "property": "orbital make-up of the electronic states", "method": {"name": "r²SCAN+rVV10, with Löwdin's projections of the states", "program": "our DFT code", "known_error": "In our tests on 61 crystals, our DFT code and VASP agreed within 0.05 eV on a centre and 1 point on a share nine times in ten, but another choice of orbitals often changes a share by 10 to 60% of itself, and typically moves a centre by 0.1 eV, or by 0.3 for an early metal's d and 0.7 for a metal's p."}, "notes": ["Our DFT code projects the states on free atoms' orbitals, made orthogonal by Löwdin's method, and our own script averages over energy, so counts and shares are approximate.", "A shell's centre is the mean energy of the middle 80% of its filled states, over all its element's atoms, and its marks are the means around their 10% and 90% points. Its count includes its share of the bonds, so a formally empty shell has one too.", "Energies are from the valence-band top, and states are counted down to −12 eV, or −17 for Rb 4p, Ce 5d, Pu 6d and Se 4p. A shell may have gaps between its marks, so its centre is a mean and needn't be a level. Weight in a distant band can pull a mark far out, and the centre too.", "In reality the 5f states of Pu are much changed by spin–orbit coupling and by correlation, which are left out, so their figures are only a rough guide.", "The shares of the highest filled and the lowest empty state are means over any states that are degenerate with them. Those within 0.3 eV can differ, since a flatter band nearby can outweigh that state.", "The rest of the states lies in shells that aren't named, such as most elements' outer s, or in no orbital, as between the atoms. Most metals' empty p shells aren't projected on, so their neighbours' counts and shares take in part of that weight.", "The d shells of Ce and Pu are wide enough to take in part of the neighbours' states, so their weight in the filled states can be too high.", "These states are calculated without spin–orbit coupling, which would split Ce 4f, Rb 4p and Se 4p.", "The remaining notes are on the crystal's structure and ground state.", "r²SCAN leaves the 4f electron of trivalent Ce at the Fermi level, which can make an insulator a metal. A partly filled 4f shell has several states in r²SCAN, and a calculation can end in one that is up to 0.1 eV per atom above the lowest.", "A partly filled 5f shell has several states in r²SCAN, and a calculation can end in one that is up to 0.1 eV per atom above the lowest, with another gap and another ranking of the magnetic orders.", "r²SCAN puts the filled 5f levels of plutonium too high and the empty ones too low, so the real gap may be much wider than r²SCAN's.", "r²SCAN+rVV10 can choose the wrong magnetic order, or give one to a crystal that really has none."], "caution": "The crystal's structure or ground state is in some doubt; see the notes after the results.", "values": {"filled_shells": {"Rb 4p": {"electrons_per_atom": 6.0, "centre_eV": -11.7, "lower_mark_eV": -12.1, "upper_mark_eV": -11.5}, "Ce 5d": {"electrons_per_atom": 1.7, "centre_eV": null, "lower_mark_eV": null, "upper_mark_eV": -2.4}, "Ce 4f": {"electrons_per_atom": 1.2, "centre_eV": -0.24, "lower_mark_eV": -2.1, "upper_mark_eV": 0.0}, "Pu 6d": {"electrons_per_atom": 2.0, "centre_eV": null, "lower_mark_eV": null, "upper_mark_eV": -2.5}, "Pu 5f": {"electrons_per_atom": 5.3, "centre_eV": -1.13, "lower_mark_eV": -2.4, "upper_mark_eV": -0.6}, "Se 4p": {"electrons_per_atom": 4.8, "centre_eV": -2.68, "lower_mark_eV": -3.6, "upper_mark_eV": -1.9}}, "shares_within_0.3_eV_of_the_valence_band_top_percent": {"Ce 4f": 99, "Pu 5f": 1}, "shares_within_0.3_eV_of_the_conduction_band_bottom_percent": {"Pu 5f": 85, "Se 4p": 5, "Ce 4f": 5, "Ce 5d": 2, "the rest": 2}, "shares_of_the_highest_filled_state_percent": {"Ce 4f": 100}, "shares_of_the_lowest_empty_state_percent": {"Pu 5f": 89, "Ce 5d": 3, "Se 4p": 3, "Ce 4f": 3, "the rest": 2}, "other_spins_edge_below_the_valence_band_top_eV": 1.59, "other_spins_edge_above_the_conduction_band_bottom_eV": 0.79, "top_and_bottom_have_opposite_spins": false}, "structure": {"cell": {"a": 7.583, "b": 13.083, "c": 8.261, "beta": 107.78}, "sites": [["Rb", "2a", 0, 0, 0], ["Rb", "4g", 0, 0.3323, 0], ["Ce", "4h", 0, 0.1664, 0.5], ["Pu", "2d", 0, 0.5, 0.5], ["Se", "4i", 0.2378, 0, 0.7023], ["Se", "8j", 0.2321, 0.3356, 0.7015]], "relaxed_in": "r²SCAN+rVV10", "starting_structure": "a calculated one from the Alexandria database"}, "ground_state": {"method": "r²SCAN+rVV10", "program": "our DFT code", "energy_above_hull_meV_per_atom": 0, "magnetic_order": "ferromagnetic", "kind_of_order_is_decided_in_this_method": false}, "notes_on_the_results": {"notes": ["Part of Ce 5d lies far down, among the s bands, which pull its lower mark down to −11.4 eV, and can pull its centre too, which comes out at −3.69 eV, so neither is given as a value.", "Part of Pu 6d lies far down, among the s bands, which pull its lower mark down to −12.9 eV, and can pull its centre too, which comes out at −4.59 eV, so neither is given as a value.", "The highest energy at which Rb 4p holds most of the states is −11.32 eV, and the next band begins 7.10 eV above that.", "The remaining notes are on the crystal's structure and ground state.", "The ground state's moments on plutonium are the spins alone, without the orbital moments that spin–orbit coupling brings. The real moments on plutonium, and their order, may be quite different, or they may vanish.", "The magnetic order is undecided, since the lowest states are too close to rank with confidence."]}, "run_times": {"this_property": ["Our DFT code, r²SCAN+rVV10 single point with density of states (12 atoms, 100 k-points, 567-point k-mesh for the density of states, spin-polarised): 4.2 min on 16 vCPUs (Intel Xeon)."]}}